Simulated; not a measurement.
{"formula": "Cu2AlBS4", "space_group": "I-4", "property": "point defect", "of": {"defect": "B on Al's site"}, "method": {"name": "r²SCAN supercell at one k-point, searched from several starting structures in PBEsol, corrected for its size, and set against HSE06's band edges", "program": "VASP 6.6.1, with our DFT code for the band edges and the permittivity, and pydefect 0.10.1 for the correction", "known_error": "This sort of defect wasn't checked systematically, but donors' levels deeper than 0.1 eV were 0.4 eV from measured ones on average, and anion vacancies' 0.6 eV; formation energies were 0.5 eV off for Schottky and Frenkel pairs, nearly all in halides, and a like calculation of neutral oxygen vacancies was 0.8 eV off."}, "notes": ["An electron that might trap itself beside it wasn't sought. Only the nearest neighbours are listed, so longer bonds may be left out. HSE06 often makes so wide a gap too narrow, by a few tenths of an eV or, in the widest, by over 2 eV, so levels may lie further from one edge or both than is given, and one just inside the true gap may be missed. The edges' error also passes into the formation energies of charged states, and of those with a shallow or localised carrier.", "The remaining notes are on the crystal's structure and ground state.", "r²SCAN puts Cu's and Ag's filled d levels too high, so such a compound's gap is typically 0.6 to 1.1 eV too narrow, and can close."], "structure": {"cell": {"a": 5.122, "c": 9.85}, "sites": [["Cu", "2a", 0, 0, 0], ["Cu", "2c", 0, 0.5, 0.25], ["Al", "2b", 0, 0, 0.5], ["B", "2d", 0, 0.5, 0.75], ["S", "8g", 0.2192, 0.2794, 0.6362]], "relaxed_in": "r²SCAN", "starting_structure": "a calculated one, made by putting other elements into a structure from the Materials Project or the Crystallography Open Database and relaxing it with the learned potential PET-OMat"}, "values": {"host_band_gap_eV": 3.0, "stable_charges": [0], "transition_levels": [], "formation_energy_with_fermi_level_at_valence_band_top_eV": {"0": 0.4, "-1": 3.55, "-2": 6.53}, "formation_energy_with_fermi_level_in_mid_gap_eV": 0.4, "growth_for_these_energies": {"favours_the_defect": "most", "chemical_potentials_from_elements_at_0_K_eV": {"B": -0.3, "Al": -2.4}, "in_equilibrium_with": ["the phases into which the crystal would decompose, in its place", "solid CuAlS₂ from the Materials Project", "solid CuBS₂ from the Materials Project"]}}, "ground_state": {"method": "r²SCAN", "program": "our DFT code", "energy_above_hull_meV_per_atom": 12, "magnetic_order": "none"}, "notes_on_the_results": {"notes": ["Charges from +2 to −2 were calculated, in a supercell of 48 atoms whose images lie 9.5 Å apart. There, at one mean-value k-point, away from Γ, VASP relaxed 16 defect structures with PBEsol, and then, with r²SCAN, the best at each charge that the defect held. A relaxation stops, often at its first step in the second functional, once it is predicted to gain under 4 meV more in the first or 8 meV in the second, and that gain is counted. One that runs out of steps may have up to 50 meV left. The size correction (after Kumagai and Oba) uses a static permittivity of 8.5.", "Aligned by the mean electrostatic potential, HSE06's valence-band top lies 0.76 eV below r²SCAN's, and its conduction-band bottom 0.08 eV above r²SCAN's, whose gap is 2.16 eV with the supercell's settings. Unless it is said below, a deep level stays put while those edges move, so its depth changes by that edge's shift.", "The defect is neutral at every Fermi level, with no level in the gap. No negative state was found to be stable in the gap (though the crossing (0/−2) lies only 0.07 eV inside the conduction band).", "At a charge of 0, it has 4 S at 2.00 Å, where Al had 4 S at 2.26 Å.", "At a charge of −2 it or the atoms near it can rearrange, but the best such structure that was found misses being stable by 0.13 eV where it comes nearest: it has 3 S at 1.94 to 2.06 Å and 1 Cu at 2.00 Å, where Al had 4 S at 2.26 Å (of which 1 S is now 3.33 Å away), and lies 1.1 Å off the site, and one Cu atom has moved 0.9 Å off its site.", "These energies put the crystal 12 meV per atom above its competing phases of other formulas, which is within the functional's error, so it is taken as level with them, which narrows the chemical potentials' range or fixes them."]}, "run_times": {"this_property": ["Our DFT code, r²SCAN single point (8 atoms, 75 k-points): 6 s on 4 vCPUs (AMD EPYC).", "Our DFT code, HSE06 single point with band energies (8 atoms, 75 k-points, bands at 4 k-points): 32 s on 16 vCPUs (AMD EPYC).", "Our DFT code, r²SCAN single point with band energies (8 atoms, 128 k-points, bands at 4 k-points): 6 s on 4 vCPUs (AMD EPYC).", "Our DFT code, r²SCAN DFPT Γ-point phonons, permittivity and Born charges with their ground state (8 atoms, 128 k-points, further k-points of its own for the field's response): 17 s on 16 vCPUs (AMD EPYC).", "pydefect, finite-size charge corrections, 14 runs: 2 to 3 s each on 4 vCPUs (AMD EPYC), summing to 31 s.", "Its runs, timed or not, include those on the perfect crystal, and any on an element, but not those behind its hull of competing phases."]}}